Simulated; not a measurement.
{"formula": "Hf3V8In", "space_group": "R3m", "property": "relaxed structure and formation energy", "method": {"name": "r²SCAN", "program": "dft", "known_error": "On magnetic metals in our tests, it missed measured formation enthalpies by 0.08 eV per atom and volumes by 2% on average. Its competing phases and elements may have used any of our builds. Put on one zero, their energies agreed within 0.13 meV per atom in nine of ten, but about one magnetic run in fifty ended in another state."}, "notes": ["A learned potential took the relaxation's first steps, and DFT finished it. No distortion of lower symmetry was looked for, except any that an order of spins or orbitals brings, so the crystal may be unstable against one.", "The values with spin–orbit coupling rest on a further run, with no atom moved and the spins started along c. All the others leave it out.", "The hull is built from a list of measured and predicted phases of these elements, in the same method. Most of those were relaxed by a learned potential and then loosely by DFT, which in a few left the potential's cell as it was.", "In our tests the cohesive energies of 22 transition metals missed by 0.4 eV per atom on average, and a compound carries its elements' errors in proportion.", "The states at the Fermi level are averaged over about 0.1 eV.", "A label such as Hf1 counts that element's sites, in the structure's order.", "The formation energy is relative to hcp Hf, bcc V and tetragonal In.", "Our list of phases has no other structure of this formula, so none was compared.", "r²SCAN can give a metal moments that are too large, or that the real one lacks, and can choose the wrong order."], "caution": "Some of these results are doubtful; see the notes after them.", "structure": {"cell": {"a": 5.213, "c": 25.399}, "sites": [["Hf", "3a", 0, 0, 0], ["Hf", "3a", 0, 0, 0.1231], ["Hf", "3a", 0, 0, 0.4978], ["V", "3a", 0, 0, 0.3127], ["V", "3a", 0, 0, 0.8091], ["V", "9b", 0.1619, 0.8381, 0.3954], ["V", "9b", 0.1654, 0.8346, 0.8926], ["In", "3a", 0, 0, 0.6238]], "relaxed_in": "r²SCAN", "before_relaxation": {"source": "a calculated one from the Alexandria database", "space_group": "R3m", "cell": {"a": 5.192, "c": 25.195}, "sites": [["Hf", "3a", 0, 0, 0], ["Hf", "3a", 0, 0, 0.1242], ["Hf", "3a", 0, 0, 0.4988], ["V", "3a", 0, 0, 0.313], ["V", "3a", 0, 0, 0.8109], ["V", "9b", 0.1613, 0.8387, 0.3959], ["V", "9b", 0.1666, 0.8334, 0.8941], ["In", "3a", 0, 0, 0.6243]]}}, "values": {"formation_energy_eV_per_atom": -0.009, "energy_above_hull_meV_per_atom": 52, "cohesive_energy_eV_per_atom": 4.91, "band_gap_eV": 0.0, "states_at_fermi_level_per_eV_per_atom": 0.93, "unenhanced_sommerfeld_coefficient_mJ_per_K2_per_mol_of_atoms": 2.2, "density_g_per_cm3": 8.81, "volume_Å3_per_atom": 16.61, "magnetic_order": "ferrimagnetic", "kind_of_order_is_decided_in_this_method": true, "net_moment_μB_per_formula_unit": 1.06, "formation_energy_with_spin_orbit_eV_per_atom": -0.013, "band_gap_with_spin_orbit_eV": 0.0, "states_at_fermi_level_with_spin_orbit_per_eV_per_atom": 0.94, "dimensions_of_bonding": 3, "is_polar": true, "nearest_neighbours_Å": {"V–V": 2.53, "Hf–V": 2.98, "V–In": 3.06}, "neighbours": {"Hf1": "12 V (6 at 3.05, 3 at 3.06 and 3 at 3.11 Å), 1 Hf at 3.13 Å and 3 In at 3.20 Å", "Hf2": "12 V (3 at 3.02, 6 at 3.03 and 3 at 3.05 Å) and 4 Hf (1 at 3.13 and 3 at 3.19 Å)", "Hf3": "12 V (3 at 2.98, 6 at 3.04 and 3 at 3.06 Å), 3 Hf at 3.19 Å and 1 In at 3.20 Å", "V1": "6 V (3 at 2.56 and 3 at 2.68 Å), 3 Hf at 3.06 Å and 3 In at 3.06 Å [icosahedron]", "V2": "6 V (3 at 2.56 and 3 at 2.59 Å) and 6 Hf (3 at 3.05 and 3 at 3.06 Å) [icosahedron]", "V3": "6 V (2 at 2.53, 2 at 2.56 and 2 at 2.68 Å), 5 Hf (1 at 2.98, 2 at 3.03 and 2 at 3.05 Å) and 1 In at 3.08 Å [icosahedron]", "V4": "6 V (3 at 2.59, 2 at 2.63 and 1 at 2.68 Å), 4 Hf (1 at 3.02, 2 at 3.04 and 1 at 3.11 Å) and 2 In at 3.08 Å [icosahedron]", "In": "12 V (3 at 3.06 and 9 at 3.08 Å) and 4 Hf at 3.20 Å"}, "lowest_mixture_of_other_formulas": [{"formula": "V", "share_of_atoms": 0.667}, {"formula": "Hf3In", "space_group": "I4/mmm", "share_of_atoms": 0.333, "formation_energy_eV_per_atom": -0.185, "structure_is_by_analogy": true}], "energy_above_that_mixture_meV_per_atom": 52}, "notes_on_the_results": {"notes": ["In its magnetic order, a distortion shifts atoms by up to 0.04 Å, which is averaged out in the structure that is given."]}, "run_times": {"relaxation_and_ground_state": ["The learned potential PET-OMat, first guess at the structure, which DFT may not use (12 atoms): 6 s on 4 vCPUs (Intel Xeon).", "r²SCAN single point (12 atoms, 49 k-points, spin-polarised): 5.4 min on 4 vCPUs (Intel Xeon).", "r²SCAN single point, 5 runs (12 atoms, 256 k-points, spin-polarised, light settings): 2.5 to 9.4 min each on 16 vCPUs (Intel Xeon), summing to 22 min.", "r²SCAN single point (12 atoms, 256 k-points, spin-polarised, light settings): 6.9 min on 32 vCPUs (Intel Xeon).", "r²SCAN relaxation, 4 runs (spin-polarised): from 35 s (12 atoms, 196 k-points, 6 steps) to 5.8 min (24 atoms, 96 k-points, 6 steps) on 16 vCPUs, summing to 9.6 min.", "r²SCAN single point, 6 runs (12 atoms, 256 k-points, light settings): from 29 s to 92 s (spin-polarised) on 4 vCPUs (Intel Xeon), summing to 7.1 min.", "r²SCAN single point, 41 runs (spin-polarised): from 12 s (12 atoms, 256 k-points, light settings) to 3.6 min (24 atoms, 250 k-points) on 16 vCPUs, summing to 55 min.", "r²SCAN single point, with its SCF unconverged, 2 runs (12 atoms, 256 k-points, spin-polarised, light settings): 8.5 to 10 min each on 4 vCPUs (Intel Xeon).", "r²SCAN single point with band energies (12 atoms, 500 k-points, bands at 315 k-points, spin-polarised): 3.5 min on 16 vCPUs (Intel Xeon).", "r²SCAN single point with density of states (12 atoms, 98 k-points, 784-point k-mesh for the density of states, spin-polarised): 37 s on 16 vCPUs (AMD EPYC).", "r²SCAN+SOC single point with density of states (12 atoms, 98 k-points, 784-point k-mesh for the density of states): 1.7 min on 16 vCPUs (AMD EPYC).", "Together these used 31 vCPU-hours."]}}